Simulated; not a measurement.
{"formula": "CsHB2P2O9", "space_group": "P2_1/c", "property": "relaxed structure and formation energy", "method": {"name": "r²SCAN", "program": "dft", "known_error": "On oxides and halides in our tests, it missed measured formation enthalpies by 0.07 eV per atom and volumes by 1% on average. Its competing phases and elements may have used any of our builds. Put on one zero, their energies agreed within 0.13 meV per atom in nine of ten, but about one magnetic run in fifty ended in another state."}, "notes": ["A learned potential took the relaxation's first steps, and DFT finished it. No distortion of lower symmetry was looked for, except any that an order of spins or orbitals brings, so the crystal may be unstable against one.", "The hull is built from a list of measured and predicted phases of these elements, in the same method. Most of those were relaxed by a learned potential and then loosely by DFT, which in a few left the potential's cell as it was.", "A label such as B1 counts that element's sites, in the structure's order.", "Our list of phases has no other structure of this formula, so none was compared.", "The gap in r²SCAN is typically 20 to 30% too narrow, by our tests."], "values": {"formation_energy_eV_per_atom": -2.375, "energy_above_hull_meV_per_atom": 0, "cohesive_energy_eV_per_atom": 5.56, "band_gap_eV": 6.76, "gap_is_direct": true, "least_direct_gap_eV": 6.76, "density_g_per_cm3": 3.18, "volume_Å3_per_atom": 12.57, "magnetic_order": "none", "dimensions_of_bonding": 3, "is_polar": false, "nearest_neighbours_Å": {"H–O": 1.04, "B–O": 1.41, "P–O": 1.49, "Cs–O": 3.13}, "neighbours": {"Cs": "13 O at 3.13 to 3.81 Å [3 more O at 4.21 to 4.23 Å]", "H": "1 O at 1.04 Å, facing 1 O at 1.44 Å (O–H···O 175°)", "B1 and B2": "4 O at 1.41 to 1.52 Å", "P1 and P2": "4 O at 1.49 to 1.56 Å", "O1": "1 B at 1.49 Å, 1 P at 1.53 Å (B–O–P 128°) and 2 Cs at 3.28 and 3.81 Å", "O2, O3, O7 and O8": "1 B at 1.47 to 1.52 Å, 1 P at 1.53 to 1.56 Å (B–O–P 121 to 138°) and 1 Cs at 3.13 to 3.35 Å", "O4": "1 H at 1.04 Å, 1 P at 1.55 Å and 2 Cs at 3.27 and 3.52 Å", "O5": "2 B at 1.41 Å (122° apart) and 1 Cs at 3.15 Å", "O6": "1 H at 1.44 Å (bonded to another atom), 1 P at 1.49 Å and 2 Cs at 3.36 and 3.46 Å", "O9": "1 B at 1.49 Å, 1 P at 1.56 Å (B–O–P 122°) and 2 Cs at 3.41 Å"}, "shortest_distances_of_other_pairs_Å": {"Cs–B": 3.77, "Cs–P": 3.97}, "lowest_mixture_of_other_formulas": [{"formula": "BPO4", "space_group": "I-4", "share_of_atoms": 0.44, "formation_energy_eV_per_atom": -2.48, "structure_is_from": "the Materials Project"}, {"formula": "CsH2PO4", "space_group": "P2_1", "share_of_atoms": 0.267, "formation_energy_eV_per_atom": -1.963, "structure_is_from": "the Materials Project"}, {"formula": "Cs2B2P2O9", "space_group": "P-1", "share_of_atoms": 0.2, "formation_energy_eV_per_atom": -2.508, "structure_is_from": "OQMD"}, {"formula": "CsB5O8", "space_group": "Pbca", "share_of_atoms": 0.093, "formation_energy_eV_per_atom": -2.592, "structure_is_from": "the Materials Project"}], "energy_above_that_mixture_meV_per_atom": -17}, "measured": ["Measured on Cs(B2P2O8(OH)) (phase not stated): density 3.189 g/cm³ (monoclinic, X-ray density)."], "structure": {"cell": {"a": 6.83, "b": 12.399, "c": 8.998, "beta": 98.2}, "sites": [["Cs", "4e", 0.2221, 0.1188, 0.1884], ["H", "4e", 0.2758, 0.5141, 0.4024], ["B", "4e", 0.1139, 0.6365, 0.9719], ["B", "4e", 0.4247, 0.6427, 0.8613], ["P", "4e", 0.2196, 0.0397, 0.6686], ["P", "4e", 0.3628, 0.7055, 0.5593], ["O", "4e", 0.1007, 0.1331, 0.5884], ["O", "4e", 0.138, 0.5707, 0.1154], ["O", "4e", 0.1486, 0.7494, 0.0202], ["O", "4e", 0.1998, 0.0463, 0.8374], ["O", "4e", 0.234, 0.6002, 0.8677], ["O", "4e", 0.3753, 0.593, 0.5031], ["O", "4e", 0.4354, 0.0501, 0.6428], ["O", "4e", 0.4354, 0.7141, 0.7296], ["O", "4e", 0.4991, 0.7114, 0.9929]], "relaxed_in": "r²SCAN", "before_relaxation": {"source": "a calculated one from the Materials Project", "space_group": "P2_1/c", "cell": {"a": 6.949, "b": 12.682, "c": 9.117, "beta": 98.27}, "sites": [["Cs", "4e", 0.2221, 0.1205, 0.1918], ["H", "4e", 0.2706, 0.5139, 0.3972], ["B", "4e", 0.1197, 0.6347, 0.9717], ["B", "4e", 0.4253, 0.646, 0.8602], ["P", "4e", 0.2188, 0.0416, 0.6655], ["P", "4e", 0.3577, 0.7054, 0.5575], ["O", "4e", 0.0942, 0.1313, 0.5862], ["O", "4e", 0.147, 0.5688, 0.1134], ["O", "4e", 0.1486, 0.7457, 0.0213], ["O", "4e", 0.1979, 0.0468, 0.8337], ["O", "4e", 0.2389, 0.6013, 0.8674], ["O", "4e", 0.361, 0.5941, 0.5007], ["O", "4e", 0.4314, 0.0566, 0.6399], ["O", "4e", 0.4324, 0.7142, 0.7266], ["O", "4e", 0.4967, 0.7159, 0.9894]]}}, "notes_on_the_results": {"notes": ["Through its 4 O, each B shares corners with 1 B (B–O–B 122°) and 3 P. Through its 4 O, each P shares corners with 3 B. That count leaves out Cs.", "The formation energy is relative to bcc Cs, H₂ molecules, α-rhombohedral B, black P (measured enthalpies usually start from red P or else from white P, which lies higher) and O₂ molecules.", "The relaxed crystal is itself among the listed phases, one from the Materials Project, and the Materials Project or the COD lists a sample in its space group.", "No moments survive from a start with parallel spins.", "The band gap is direct, at Γ. The valence bands are as high at the zone-boundary point k = (0, 0.5, 0), to within 0.01 eV. Here k is in the reciprocal axes of the conventional cell."]}, "run_times": {"relaxation_and_ground_state": ["The learned potential PET-MAD, first guess at the structure, which DFT may not use (60 atoms): 24 s on 4 vCPUs (AMD EPYC).", "r²SCAN single point, 2 runs (60 atoms): 16 s (12 k-points, spin-polarised) and 19 s (48 k-points) on 16 vCPUs (AMD EPYC).", "r²SCAN relaxation (60 atoms, 12 k-points, 9 steps): 27 s on 16 vCPUs (AMD EPYC).", "r²SCAN single point with band energies, 2 runs (60 atoms, 12 k-points): 22 s (bands at 21 k-points) and 35 s (bands at 48 k-points) on 16 vCPUs (AMD EPYC).", "Together these used 33 vCPU-minutes."]}}